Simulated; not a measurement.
{"formula": "RbAg2OsBr8", "space_group": "P-1", "property": "electric field gradients and quadrupole couplings", "method": {"name": "r²SCAN+rVV10", "program": "dft", "known_error": "These runs use the DFT code's usual PAW data, as the ground state did."}, "notes": ["The gradients are for atoms at rest. Vzz is the tensor's principal value of largest size. A coupling is the size of eQVzz/h, for the isotope's tabulated quadrupole moment Q (Stone, IAEA, INDC(NDS)-0833, 2021). A site's number counts its element's sites in the structure's order.", "Spin–orbit coupling is left out, which can move the gradients at and beside Os. In our tests it moved some heavy elements' by next to nothing, and Bi's in Bi₂Se₃ by over half.", "We haven't compared a gradient at Os with measurement, so the known error doesn't cover it.", "The gradients are those of the magnetic state, whose order, uneven filling of the orbitals or slight distortion can give a site a gradient or an asymmetry that the structure's symmetry forbids. Where it makes a site's atoms differ, the largest is given. An NQR line leaves out the hyperfine field of that order, which would split it.", "The gradient at Os depends on how its open d shell is filled, which spin–orbit coupling, left out here, can change. In our tests on four salts of Fe with nearly degenerate d orbitals, the splittings were mostly 1.6 to 3 times too large.", "The remaining notes are on the crystal's structure and ground state.", "Without a U, r²SCAN+rVV10 can turn an insulating oxide or halide with moments into a metal.", "The magnetic orders were compared without spin–orbit coupling, which is strong on Os, and can change which is lowest.", "r²SCAN+rVV10 can give a metal moments that are too large, or that the real one lacks, and can choose the wrong order."], "caution": "Some of these results are doubtful; see the notes after them.", "structure": {"cell": {"a": 6.653, "b": 6.626, "c": 8.204, "alpha": 75.41, "beta": 85.27, "gamma": 86.97}, "sites": [["Rb", "1a", 0, 0, 0], ["Ag", "2i", 0.478, 0.4932, 0.7716], ["Os", "1g", 0, 0.5, 0.5], ["Br", "2i", 0.0221, 0.5452, 0.7901], ["Br", "2i", 0.1792, 0.826, 0.3877], ["Br", "2i", 0.3254, 0.295, 0.5285], ["Br", "2i", 0.4928, 0.211, 0.0649]], "relaxed_in": "r²SCAN+rVV10", "starting_structure": "a calculated one from the Alexandria database"}, "values": {"sites": {"Rb": {"Vzz_1e21_V_per_m2": -2.58, "asymmetry": 0.3, "isotope": "87Rb", "quadrupole_coupling_size_MHz": 8.34, "highest_NQR_line_MHz": 4.23}, "Ag": {"Vzz_1e21_V_per_m2": -3.37, "asymmetry": 0.82}, "Os": {"Vzz_1e21_V_per_m2": 15.6, "asymmetry": 0.09, "Vzz_axis": "at 20° to its shortest bond (to Br)", "isotope": "189Os", "quadrupole_coupling_size_MHz": 325, "highest_NQR_line_MHz": 163}, "Br1": {"Vzz_1e21_V_per_m2": 37.0, "asymmetry": 0.2, "isotope": "79Br", "quadrupole_coupling_size_MHz": 276, "highest_NQR_line_MHz": 139}, "Br2": {"Vzz_1e21_V_per_m2": 35.5, "asymmetry": 0.04, "isotope": "79Br", "quadrupole_coupling_size_MHz": 265, "highest_NQR_line_MHz": 133}, "Br3": {"Vzz_1e21_V_per_m2": 28.6, "asymmetry": 0.44, "isotope": "79Br", "quadrupole_coupling_size_MHz": 213, "highest_NQR_line_MHz": 110}, "Br4": {"Vzz_1e21_V_per_m2": -22.0, "asymmetry": 0.67, "isotope": "79Br", "quadrupole_coupling_size_MHz": 165, "highest_NQR_line_MHz": 88.2}}}, "ground_state": {"method": "r²SCAN+rVV10", "program": "dft", "energy_above_hull_meV_per_atom": 42, "magnetic_order": "antiferromagnetic"}, "notes_on_the_results": {"notes": ["By Löwdin's projections in the DFT code, Os's d orbitals hold 6.49 electrons, and dxy + dx²−y² − (dxz + dyz)/2 − dz² is +0.36, with z along the axis of Vzz. These counts move charge from anions to cations, so they compare only between sites with like neighbours, and to about 0.03 electron. A positive imbalance makes Vzz more positive, but uneven p orbitals, which aren't counted, often outweigh it.", "At Rb, Ag, Br1, Br2, Br3 and Br4, a coarser mesh of k-points may change the gradient by up to a quarter, or by 0.04 × 10²¹ V/m² where it is small.", "Where the asymmetry is near 1, Vzz's sign and axis say little.", "The remaining notes are on the crystal's structure and ground state.", "The crystal's relaxation moved far from the starting structure.", "Spin–orbit coupling takes the ground state's density of states at the Fermi level from 0.33 to 0.40 per eV per atom."]}, "run_times": {"this_property": ["r²SCAN+rVV10 single point with electric field gradients (24 atoms, 288 k-points, spin-polarised): 5.1 min on 16 vCPUs (Intel Xeon).", "r²SCAN+rVV10 single point with electric field gradients on a coarser k-mesh as a check (24 atoms, 144 k-points, spin-polarised): 4.1 min on 16 vCPUs (Intel Xeon).", "r²SCAN+rVV10 single point (24 atoms, 144 k-points, spin-polarised): 5.4 min on 16 vCPUs (Intel Xeon).", "Together these used 3.9 vCPU-hours."]}}